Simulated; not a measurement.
{"film": "Mo", "face": "Mo(111)", "precursor": "MoF6", "co_reactants": ["Si2H6"], "about": "A calculated cycle of thermal atomic layer deposition (ALD), in growth on one face of the film itself, so it says nothing of nucleation on another material. Its values are calculated, and use a measurement only where they say so. The precursor and the process may never have been tried, and volatility wasn't calculated. * marks an adsorbed species, (g) a gas and (s) a solid. Formulas show which atoms are joined, and no multiple bonds.", "caveat": "In rev-vdW-DF2's tests of this slab with Cl, CO and an adatom, a finer k-mesh than the energies' moved an energy of adsorption by up to 0.03 eV (1.5%), a wider cell (where the site was the same) by 0.010 eV (0.6%), and more held layers by 0.06 eV (3.7%), where the percentages are of those energies' mean size.", "series": ["Thermal ALD on Mo(111) with Si2H6, in which the metal's precursor changes", "Thermal ALD on Mo(111) from MoF6, in which the co-reactant changes", "Thermal ALD from MoF6 and Si2H6, in which the film or its face changes"], "conditions": "MoF6 at 10 Pa for 2 s, then Si2H6 at 100 Pa for 10 s, each followed by 5 s in vacuum.", "method": {"slab": "The slab was cut from the crystal at rev-vdW-DF2's lattice (a = 3.149 Å), and is 9.7 Å thick, with its lowest 50% of atoms held. In rev-vdW-DF2 its surface energy is 8% above that of the lowest face that was tried, (110).", "dft": "Plane-wave PAW DFT in our DFT code. Each adsorbed fragment and each step was calculated alone on a slab about 11 to 14 Å wide. Learned potentials proposed poses and paths, and rev-vdW-DF2 gave the structures and the adsorbates' harmonic vibrations. r²SCAN+rVV10, optB88-vdW and RPBE are single points on those. optB88-vdW is close kin to rev-vdW-DF2, so their agreement shows little. RPBE has no dispersion, and can leave a molecule unbound on those structures, which acts as a false barrier to its landing, so its kinetics means little for bulky precursors.", "network": "The steps were listed by rule: the loss of each ligand, the scissions of small fragments, chosen transfers of H and of ligands, and the ways to volatile products. A step outside that list may be faster. A metal complex or silane that any of our cycles doses is taken only in the pose in which it lands, even where a step makes it on the face. Some have a form that is lower by 0.2 to about 2 eV, so such a step can be far too slow.", "rates": "Harmonic transition-state theory, on the adsorbates' own modes less a saddle's lowest, with those under 50 cm⁻¹ raised to that, and ideal gases with their full entropy. There's no tunnelling, and equivalent paths count once. Diffusion and a molecule's landing in its adsorbed state are assumed to have no barrier. An atom joins or leaves a solid, with no barrier, as a bare adatom. On a flat face a lone one usually lies well above the solid, so the last ligand may leave more easily at a real step or island. A metal atom can also do so with one of the face's O, as at a kink, and in a further run with one halogen. Either can give etching, which may or may not be real. Where DFT's layers of a compound film's own elements, or of Al or Zn, gather into islands, atoms also pass straight between those and the solids, which can speed etching as well as growth, though a step's values are a lone adatom's. Other atoms first have to leave theirs.", "simulation": "Our own mean-field rate equations, with 15 sites a nm² and nothing fitted to measurements, ran from the clean face for up to 100 cycles. Residues can go on building up for thousands, so even a growth that isn't marked as still changing may later fall, or stop. By-products never return, one with a metal, Si or B but no C or H leaves no faster than its vapour pressure in that functional allows (where it isn't also a reactant, and the calculated solids and 100 Pa of O2 can make it up; RPBE's is often many powers of ten above the others', and can give false etching), and the face keeps its structure. In a cycle, residues stay on top and block the face, and a solid that their chemical potentials favour is only noted. The precursor was also run by itself, on the steps that all its cycles on this face share, and once more with its metal's carbides, nitrides, oxides and phosphides free to grow and one atomic layer of the film within reach. Any carbon of its own can also become graphite, with no barrier, in a third such run, and in no other. In those three its own O, and its N except on a nitride, are crowded as its other fragments are. No other solid has a surface of its own, so the model can miss the growth of an oxide that ends a real window. The cycles ended sooner only where they repeated exactly, or were very slow to integrate. Any others are marked as still changing if their deposit varied by over 5% plus 0.005 atoms a nm² in the last 30, unless they swing. A swing's mean can depend on the time steps. Si or B that nothing takes up stays adsorbed, so its dose limits itself by assumption. Bare foreign adatoms that are under 1e-20 a site name no solid, unless the face also holds islands of them, or bare carbon chains.", "crowding": "A fragment's binding weakens as in DFT's layers of it, or of one with the same two or more atoms other than H, and steeply beyond the densest, which a small cell can make too sharp for a large ligand. Any other, and NH3, is raised by the layer's spreading pressure times its van der Waals footprint, and if it's volatile by at most its binding. Any attraction in DFT's layers is left out, unless single atoms gather into islands. A gas with a calculated vapour pressure counts as volatile above 1e-4 Pa, a sharp switch that can itself start or stop the growth. Only this cycle's own layers lend their curves, so another cycle on this face may crowd the same fragment differently. A molecule that may lie on top of the layer takes almost no room, so one that evaporates slowly can pile up past a layer. A metal complex's saddle is raised as its reactants are, and any other by the mean of its two sides. There are no hydrogen bonds between unlike species, so NH3 and H2O are hindered too much. In 5678 of our rev-vdW-DF2 calculations of a fragment or a saddle in a layer of another, made after this rule was chosen, the mean rise was 0.52 eV, and 0.80 eV by this rule, whose mean error was 0.50 eV (77% of the rises' mean size). 40% of those layers were of O, CO, Cl or F, and 75% on pure metals. A full layer can jam, since a step's products need their whole size in it, which can give a false lack of growth. Growth can be very sensitive to those sizes: making one residue 7% smaller cut one cycle's a hundredfold, and giving fragments that differ only in H their own sizes, in place of one, moved some onsets by over 200 K, in several functionals alike. The model also assumes that H crowds only H, that bare metal atoms crowd only each other, that a co-reactant's own O, N, halogen, Si, B, Al or Zn species crowd only each other (but for O beside a halide or oxide precursor), and that all the rest crowd each other. In DFT's layers those groups do crowd each other. The assumption stands in for a real layer's defects and for reactions on top of it, so the groups' amounts can add up to more than a real face holds. One further run has a single group."}, "checks_against_measurements": ["This model missed our pass mark against published processes (70% of each outcome right, and temperatures within 50 K, better than guessing their median and 75% in order). So did an earlier version, whose cases guided its changes. It ran at its own doses, on flat faces, and is fitted to no case, but wasn't built blind to any. Growth counted, self-limited or not, at any temperature that the paper tried, unless one foreign solid stayed favoured. The figures are rev-vdW-DF2's. Its new cases are too few for a pass. Of 6 processes that grew the metal, it grew it in 3, but all of those are just old cases with one more dose. In 6 that grew an oxide or a nitride, it grew no metal, but nothing else either. For 7 precursors, its temperatures of decomposition were a mean 219 K from the published ones (42% of the absolute temperature; +162 K with its sign), or 120 K (23%; +40 K) if their carbon can become graphite, against 85 K for guessing their median. Many of the published ones are only upper bounds, and one is disputed. On the old cases, which are no test of the changes, it grew the metal in 19 of the 24 that did (RPBE in 4, and rev-vdW-DF2 in 2 if every adsorbate crowds every other), and wrongly in 3 of the 11 that didn't. It was off by 78 K (16%; +58 K) in 18 lowest reported temperatures of growth, against 47 K for guessing, and by 267 K (50%; +255 K) in 8 of decomposition, or 126 K (24%; +37 K) with graphite, against 86 K. Temperatures outside 50 to 650 °C count as those ends, and without graphite 9 of the 15 precursors didn't decompose below 650 °C. Most of the processes that grew the metal burn the ligands of Ru, Rh or Ir, and none confirms the model's growth from a chloride, or of a silicide or an aluminide.", "The model also missed our pass mark on published processes for Co, Cu, Ni, Pt, W and four nitrides, with no silicide or aluminide among them. They were listed beforehand, but the model was then changed after runs on closely related cycles, and a few weren't calculated. In rev-vdW-DF2 it grew the metal in 13 of 15 that did (7 if every adsorbate crowds every other, and 4 in RPBE), though two of those were only a Cu precursor's own decomposition. The count stayed at 13 until more of nitrogen's steps were added, which made it 14, but that came after these results had been seen, so the gain is no test. It grew the metal in just 2 of 12 more that had been set aside as poorer tests. It grew a conducting nitride in 2 of 10 that did, and only from 450 °C. Of 28 that gave an oxide, another nitride or nothing, it wrongly grew the conductor in 11 (4 with that crowding), and nothing in 14. With O₂ or O₃ as the only co-reactant, all 12 processes of Co, Cu, Ni and W really gave oxides, but it gave the metal in 7. It was off by a mean 122 K (23% of the absolute temperature; +89 K with its sign) in 11 lowest reported temperatures of growth, most of all on the nitrides, against 79 K for guessing their median. In 11 temperatures of decomposition, many only bounds and none on Cu or Ni, it was off by 264 K (51%; +264 K), or 135 K (26%; +84 K) with graphite, against 66 K. Those figures count as 650 °C the 2 that didn't grow below that, and the 7 that didn't decompose (1 with graphite).", "Against the tabulated enthalpies of 26 whole reactions of 12 precursors (halides, carbonyls and RuO₄), for each molecule of precursor, the mean absolute error was 1.57 eV (47% of the mean size) in rev-vdW-DF2, 1.59 (47%) in r²SCAN+rVV10, 1.94 (57%) in optB88-vdW and 1.76 (52%) in RPBE. Every one was too far uphill in every method, so the methods' spread doesn't show this error. VASP repeated three of them in all but RPBE, and was a further 0.05 to 0.36 eV uphill (2% to 13% of the error). In rev-vdW-DF2, 93 differences between them of over 0.3 eV (5.1 on average) were 15% off, and 95% had the right sign. So rev-vdW-DF2 missed our pass mark (0.5 eV and 15%). For 3 that burn two precursors' ligands, the mean absolute error was 5.53 eV (8.9% of the mean size) in rev-vdW-DF2, 4.46 (7.1%) in r²SCAN+rVV10, 5.67 (9.1%) in optB88-vdW and 4.88 (7.8%) in RPBE. So rev-vdW-DF2 missed our pass mark (the same).", "Against 15 barriers of small molecules on Ru, Rh, Ir and NiAl, derived from measurements (three are those of functionals that match molecular beams, one of them RPBE), the mean absolute error was 0.41 eV (46% of the mean size) in rev-vdW-DF2, 0.50 (55%) in r²SCAN+rVV10, 0.35 (39%) in optB88-vdW and 0.16 (18%) in RPBE. On average rev-vdW-DF2 put the 7 from the gas 0.56 eV (77%) too low, the 5 splittings on the surface 0.29 eV (31%) too low and the 3 recombinations 0.28 eV (22%) too high. In rev-vdW-DF2, 29 differences between them of over 0.2 eV (0.87 on average) were 58% off, and 86% had the right sign. So rev-vdW-DF2 missed our pass mark (0.2 eV and 25%, with differences under 50% off and 85% right in sign). RPBE met it. Trends between faces are barely tested. No measured case had a halogen, a precursor or a large ligand, or was on Mo or a silicide.", "Against 9 binding energies of H, O and small molecules on Ru, Rh and Ir, derived from measurements, the mean absolute error was 0.33 eV (29% of the mean size) in rev-vdW-DF2, 0.49 (43%) in r²SCAN+rVV10, 0.33 (29%) in optB88-vdW and 0.29 (25%) in RPBE. In rev-vdW-DF2, all of them were too strong. RPBE's error is mostly that of NH₃ and two alkanes, which it binds too weakly or not at all. In rev-vdW-DF2, 7 differences between them of over 0.2 eV (0.61 on average) were 25% off, and 100% had the right sign. So rev-vdW-DF2 missed our pass mark (0.2 eV and 25%, with differences under 50% off and 85% right in sign). Trends between faces are barely tested. No measured case had a halogen, a precursor or a large ligand, or was on Mo or a compound."], "this_network": {"fragments": 30, "steps": {"with a saddle": 30, "with no saddle on their lowest proposed path": 3, "with an estimated top": 3, "dropped, since a fragment of theirs falls apart by itself": 2, "left out for want of a value": 2}, "layers": 6, "left_out": ["MoF6* + SiH3* → MoF5* + SiH3F*", "SiF* + H* → HF* + Si*"]}, "how_steps_are_given": "Each functional's list is the reaction energy and the barrier (electronic, in eV), and log10 of the rate constant per second at 200, 300 and 400 °C. All are for the bare face, and count from reactants that lie apart, so crowding changes them. A rate is the constant times each reactant's coverage, and a landing's is for one site at its dose's pressure. The bonds and the prefactor are rev-vdW-DF2's, and the prefactor goes with the electronic barrier at 300 °C. The lists of fastest steps rank only scissions, chosen transfers and desorption, and not additions or most other reverse steps, which may be faster.", "cycle": {"simulation": "rev-vdW-DF2's at 350 °C", "outcome": "self-limited growth", "its last cycle's balance for each Mo atom, to two figures, without traces but with side reactions, which an endless supply of gas can make huge": "27 MoF6(g) + 6 Si2H6(g) → Mo(s) + 26 MoF5(g) + 3.4 SiF4(g) + 1.1 SiHF3(g) + 7.6 SiF2(g) + 18 H2(g) + 0.11 HF(g)", "doubt": "For its gases to leave at 350 °C, the model's crowding has to weaken their binding: MoF5's by at least 2.4 eV. On a real face they may stay, or react in another way.", "route": "One closed route along that cycle's net flows, for one unit of Mo. Others run beside it, so its net reaction needn't be the balance.", "net": {"reaction": "MoF6(g) + 3/2 Si2H6(g) → Mo(s) + 3 SiF2(g) + 9/2 H2(g)", "electronic energy, and free energy at 200, 300 and 400 °C with each gas at 1 bar, in eV": {"rev-vdW-DF2": [-2.01, -5.49, -6.15, -6.81], "r²SCAN+rVV10": [-1.21, -4.69, -5.35, -6.01], "optB88-vdW": [-1.9, -5.38, -6.04, -6.7], "RPBE": [-1.7, -5.18, -5.84, -6.5]}, "agreement": "The functionals agree on the sign at 300 °C, where they differ by up to 0.80 eV, or 14% of its mean size.", "by_other_methods": {"about": "Enthalpy at 298 K, partly from measurement. The gases and the solid's free atoms are in each method, in Gaussians, with rev-vdW-DF2's vibrations. The atoms condense by their elements' measured enthalpies of sublimation (CRC Handbook, 2000), and a compound forms from its elements in rev-vdW-DF2. It has no spin–orbit coupling, whose lowering of a heavy atom would put deposition further downhill. No rate or simulation uses it. Against the tabulated enthalpies of 12 reductions of gaseous halides and oxides by H₂, the mean absolute error was 0.46 eV (20% of the mean size) in ωB97M-V, 0.55 (23%) in ωB97M(2) and 0.35 (15%) in CCSD(T). So ωB97M-V missed our pass mark (0.5 eV and 15%). On the 26 reactions by which the slabs' methods were checked, the mean absolute error was 0.72 eV (21% of the mean size) in ωB97M-V, 0.85 (25%) in ωB97M(2) and 0.32 (9.4%) in CCSD(T). On the 3 that burn ligands, the mean absolute error was 1.68 eV (2.7% of the mean size) in ωB97M-V, 1.68 (2.7%) in ωB97M(2) and 0.32 (2.1%) in CCSD(T) (on the 1 that gave a value). No scored case had Rh or Ir.", "enthalpy_at_25_°C_eV": {"CCSD(T)": -4.55, "ωB97M-V": -4.49, "ωB97M(2)": -3.83}}}, "doses": [{"dose": "MoF6", "sum": "MoF6(g) + 3 Si* → Mo(s) + 3 SiF2(g)", "steps": [{"step": "MoF6(g) → MoF6*", "rev-vdW-DF2": [-3.25, 0.0, 3.7, 3.7, 3.7], "r²SCAN+rVV10": [-4.07, 0.0, 3.7, 3.7, 3.7], "optB88-vdW": [-3.51, 0.0, 3.7, 3.7, 3.7], "RPBE": [-2.6, 0.0, 3.7, 3.7, 3.7]}, {"step": "MoF6* → MoF5* + F*", "rev-vdW-DF2": [-2.36, 0.08, 10.4, 10.5, 10.6], "r²SCAN+rVV10": [-2.43, 0.0, 12.9, 12.7], "optB88-vdW": [-2.21, 0.06, 10.6, 10.7, 10.8], "RPBE": [-1.73, 0.35, 7.5, 8.1, 8.6], "bonds_at_the_saddle": "Mo–F 2.20 Å", "log10_prefactor": 11.2}, {"step": "MoF5* → MoF3* + 2 F*", "note": "Its lowest proposed path had no saddle. Any further barrier is the height of a pose on that path over the lowest one. In DFT further bonds parted beyond its top. No minimum was found for MoF4*, whose pieces stand for it.", "rev-vdW-DF2": [-2.02, 0.1], "r²SCAN+rVV10": [-1.79, 0.13], "optB88-vdW": [-2.01, 0.12], "RPBE": [-2.52, 0.15], "log10_prefactor": 14.0}, {"step": "MoF3* → MoF2* + F*", "rev-vdW-DF2": [0.0, 0.18, 11.0, 11.3, 11.5], "r²SCAN+rVV10": [0.08, 0.24, 10.3, 10.8, 11.1], "optB88-vdW": [-0.01, 0.17, 11.1, 11.4, 11.6], "RPBE": [-0.1, 0.1, 11.8, 12.0, 12.1], "bonds_at_the_saddle": "Mo–F 3.01 Å", "log10_prefactor": 12.9}, {"step": "MoF2* → MoF* + F*", "rev-vdW-DF2": [0.12, 0.29, 9.8, 10.4, 10.8], "r²SCAN+rVV10": [0.23, 0.38, 8.9, 9.6, 10.1], "optB88-vdW": [0.1, 10.0, 10.5, 10.9], "RPBE": [0.02, 0.21, 10.7, 11.1, 11.4], "bonds_at_the_saddle": "Mo–F 3.20 Å"}, {"step": "MoF* → Mo* + F*", "rev-vdW-DF2": [0.3, 0.48, 7.8, 8.7, 9.3], "r²SCAN+rVV10": [0.43, 0.6, 6.5, 7.7, 8.4], "optB88-vdW": [0.27, 0.45, 8.1, 8.9, 9.5], "RPBE": [0.21, 0.42, 8.5, 9.2, 9.8], "bonds_at_the_saddle": "Mo–F 3.62 Å", "log10_prefactor": 12.9}, {"step": "Si* + F* → SiF*", "times": "3", "rev-vdW-DF2": [0.48, 0.61, 6.0, 7.2, 7.9], "r²SCAN+rVV10": [0.52, 0.68, 5.3, 6.5, 7.4], "optB88-vdW": [0.5, 0.63, 5.8, 7.0, 7.8], "RPBE": [0.52, 0.71, 4.9, 6.2, 7.1], "bonds_at_the_saddle": "F–Si 2.14 Å", "log10_prefactor": 12.5}, {"step": "SiF* + F* → SiF2*", "times": "3", "rev-vdW-DF2": [0.26, 0.5, 6.4, 7.3, 8.0], "r²SCAN+rVV10": [0.16, 0.47, 6.8, 7.6, 8.2], "optB88-vdW": [0.27, 0.52, 6.2, 7.2, 7.9], "RPBE": [0.53, 0.71, 4.2, 5.5, 6.4], "bonds_at_the_saddle": "F–Si 2.29 Å", "log10_prefactor": 11.7}, {"step": "SiF2* → SiF2(g)", "times": "3", "rev-vdW-DF2": [3.01, 3.01, -14.1, -8.7, -4.9], "r²SCAN+rVV10": [3.64, 3.64, -20.8, -14.2, -9.7], "optB88-vdW": [2.89, 2.89, -12.8, -7.6, -4.0], "RPBE": [2.41, 2.41, -7.7, -3.4, -0.4], "log10_prefactor": 17.8}, {"step": "Mo* → Mo(s)", "reaction_energy_eV": {"rev-vdW-DF2": -0.21, "r²SCAN+rVV10": -0.24, "optB88-vdW": -0.19, "RPBE": -0.17}}]}, {"dose": "Si2H6", "sum": "3/2 Si2H6(g) → 9/2 H2(g) + 3 Si*", "steps": [{"step": "Si2H6(g) → Si2H6*", "times": "3/2", "rev-vdW-DF2": [-2.02, 0.0, 5.0, 5.0, 4.9], "r²SCAN+rVV10": [-2.3, 0.0, 5.0, 5.0, 4.9], "optB88-vdW": [-1.88, 0.0, 5.0, 5.0, 4.9], "RPBE": [-1.05, 0.0, 5.0, 5.0, 4.9]}, {"step": "Si2H6* → SiH2SiH2* + 2 H*, with no saddle by assumption", "times": "3/2", "note": "Many starts of Si2H6* fell apart as they relaxed on the learned potential PET-MAD, so the simulation lets it split and rejoin with no saddle, beside any path that has one. DFT didn't test that.", "reaction_energy_eV": {"rev-vdW-DF2": -2.38, "r²SCAN+rVV10": -2.67, "optB88-vdW": -2.3, "RPBE": -2.38}}, {"step": "SiH2SiH2* → 2 SiH2*", "times": "3/2", "rev-vdW-DF2": [-1.34, 0.66, 6.9, 8.0, 8.8], "r²SCAN+rVV10": [-1.62, 0.75, 5.9, 7.2, 8.1], "optB88-vdW": [-1.13, 0.64, 7.1, 8.2, 9.0], "RPBE": [-1.25, 0.7, 6.5, 7.7, 8.6], "bonds_at_the_saddle": "Si–Si 3.24 Å", "log10_prefactor": 13.8}, {"step": "SiH2* → SiH* + H*", "times": "3", "rev-vdW-DF2": [-0.32, 0.11, 12.2, 12.4, 12.5], "r²SCAN+rVV10": [0.09, 12.3, 12.5, 12.6], "optB88-vdW": [-0.32, 0.12, 12.0, 12.2, 12.4], "RPBE": [-0.33, 0.11, 12.1, 12.3, 12.5], "bonds_at_the_saddle": "Si–H 1.82 Å", "log10_prefactor": 13.3}, {"step": "SiH* → Si* + H*", "times": "3", "rev-vdW-DF2": [-0.44, 0.15, 11.8, 12.1, 12.2], "r²SCAN+rVV10": [-0.5, 0.15, 11.8, 12.1, 12.2], "optB88-vdW": [-0.44, 0.16, 11.7, 12.0, 12.2], "RPBE": [-0.44, 0.16, 11.7, 12.0, 12.2], "bonds_at_the_saddle": "Si–H 1.81 Å", "log10_prefactor": 13.4}, {"step": "2 H* → H2*", "times": "9/2", "rev-vdW-DF2": [0.9, 1.0, 2.9, 4.7, 6.0], "r²SCAN+rVV10": [1.05, 1.12, 1.6, 3.7, 5.1], "optB88-vdW": [0.91, 1.03, 2.6, 4.5, 5.8], "RPBE": [0.9, 1.0, 2.9, 4.7, 6.0], "bonds_at_the_saddle": "H–H 1.21 Å", "log10_prefactor": 13.5}, {"step": "H2* → H2(g)", "times": "9/2", "rev-vdW-DF2": [0.22, 0.22, 12.4, 12.7, 12.9], "r²SCAN+rVV10": [0.3, 0.3, 11.6, 12.0, 12.3], "optB88-vdW": [0.19, 0.19, 12.8], "RPBE": [0.03, 0.03], "log10_prefactor": 14.7}]}]}, "competing_reactions": {"fastest_steps_of_each_reactant_and_ligand": {"MoF6*": [{"step": "MoF6* → MoF5* + F*", "values": "as above"}, {"step": "MoF6* + H* → MoF5* + HF*", "note": "Its top isn't a converged saddle, but is held where a learned potential's was. In DFT further bonds parted beyond its top.", "rev-vdW-DF2": [-0.85, 8.2, 8.7, 9.1], "r²SCAN+rVV10": [-0.84, 0.02, 10.9, 11.0, 11.0], "optB88-vdW": [-0.62, 0.25, 8.5, 8.9, 9.3], "RPBE": [-0.18, 0.59, 4.9, 6.0, 6.8], "log10_prefactor": 11.1}, {"step": "MoF6* + Si* → MoF5* + SiF*", "note": "Its top isn't a converged saddle, but is held where a learned potential's was.", "rev-vdW-DF2": [-1.88, 7.6, 8.3, 8.8], "r²SCAN+rVV10": [-1.91, 0.0, 11.7, 11.7, 11.7], "optB88-vdW": [-1.71, 0.33, 8.1, 8.7, 9.1], "RPBE": [-1.22, 0.8, 3.1, 4.6, 5.6], "log10_prefactor": 11.6}, {"step": "MoF6* → MoF6(g)", "rev-vdW-DF2": [3.25, 3.25, -20.0, -14.2, -10.0], "r²SCAN+rVV10": [4.07, 4.07, -28.7, -21.3, -16.1], "optB88-vdW": [3.51, 3.51, -22.8, -16.4, -12.0], "RPBE": [2.6, 2.6, -13.2, -8.5, -5.2], "log10_prefactor": 14.4}], "Si2H6*": [{"step": "Si2H6* → SiH2SiH2* + 2 H*, with no saddle by assumption", "values": "as above"}, {"step": "Si2H6* → SiH3SiH2* + H*", "rev-vdW-DF2": [-1.57, 0.04, 12.7, 12.8, 12.8], "r²SCAN+rVV10": [-1.79, 0.06, 12.5, 12.6, 12.7], "optB88-vdW": [-1.45, 0.04, 12.8, 12.8, 12.9], "RPBE": [-1.62, 0.06, 12.5, 12.6, 12.7], "bonds_at_the_saddle": "Si–H 2.26 Å", "log10_prefactor": 13.2}, {"step": "Si2H6* → 2 SiH3*", "rev-vdW-DF2": [-3.29, 0.02, 12.5, 12.5, 12.5], "r²SCAN+rVV10": [-3.78, 0.0, 12.8, 12.7, 12.7], "optB88-vdW": [-2.99, 0.07, 12.0, 12.1, 12.2], "RPBE": [-3.19, 0.04, 12.3, 12.3, 12.4], "bonds_at_the_saddle": "Si–Si 2.40 Å", "log10_prefactor": 12.7}, {"step": "Si2H6* → Si2H6(g)", "rev-vdW-DF2": [2.02, 2.02, -4.8, -1.0, 1.7], "r²SCAN+rVV10": [2.3, 2.3, -7.7, -3.4, -0.4], "optB88-vdW": [1.88, 1.88, -3.2, 0.3, 2.7], "RPBE": [1.05, 1.05, 5.6, 7.6, 8.9], "log10_prefactor": 16.8}]}, "the_precursor_alone": {"about": "One dose and purge of the precursor on the clean face at 400 °C, in rev-vdW-DF2's simulation.", "gases_given_off_less_taken_up_per_nm2": {"MoF5(g)": 46, "MoF6(g)": -42, "MoF4(g)": 0.0057}, "left_on_each_nm2": {"F*": 20, "Mo*": 0.97}, "doubt": "For its gases to leave at 400 °C, the model's crowding has to weaken their binding: MoF5's by at least 2.2 eV. On a real face they may stay, or react in another way.", "one_of_its_routes": "MoF6(g) → MoF5(g) + F*", "steps": [{"step": "MoF6(g) → MoF6*", "values": "as above"}, {"step": "MoF6* → MoF5* + F*", "values": "as above"}, {"step": "MoF5* → MoF5(g)", "rev-vdW-DF2": [4.95, 4.95, -33.0, -24.0, -17.7], "r²SCAN+rVV10": [5.63, 5.63, -40.2, -29.9, -22.7], "optB88-vdW": [5.0, 5.0, -33.5, -24.4, -18.0], "RPBE": [3.46, 3.46, -17.2, -10.9, -6.5], "log10_prefactor": 19.5}]}, "by_thermodynamics": {"about": "Each reactant's most favourable overall reaction by itself or with the film, whatever its rate, among the calculated solids and this network's gases, by rev-vdW-DF2's free energy at 300 °C.", "MoF6": "none", "Si2H6": {"reaction": "6 Mo(s) + Si2H6(g) → 2 Mo3Si(s) + 3 H2(g)", "electronic energy, and free energy at 200, 300 and 400 °C with each gas at 1 bar, in eV": {"rev-vdW-DF2": [-2.99, -3.95, -4.12, -4.3], "r²SCAN+rVV10": [-3.22, -4.17, -4.35, -4.53], "optB88-vdW": [-2.51, -3.47, -3.64, -3.82], "RPBE": [-2.61, -3.56, -3.74, -3.92]}, "agreement": "The functionals agree on the sign at 300 °C, where they differ by up to 0.71 eV, or 18% of its mean size."}}, "decomposition_in_the_gas": {"method": "Single points in Gaussian bases in our DFT code, on PBE0-D3(BJ) structures, for the single steps that a search with the learned potential OrbMol-v2 found likeliest. Saddles have transition-state theory's rates, and bonds that break without one a ceiling, from rejoining at every collision. The rates are for 10 Pa of the vapour in 100 Pa of N2, and are forward ones alone, so less is lost where the products rejoin. Surfaces, chains and routes of several steps aren't counted, and can be far faster. Against 5 measured rates of silanes' and aluminium alkyls' eliminations at high pressure, the rates were off by a mean factor of 18.1 in ωB97M-V, 19.8 in PBE0-D3(BJ) and 86.0 in r²SCAN-D4. As free-energy barriers, in ωB97M-V, 8 differences between them of over 0.2 eV (0.68 on average) were 29% off, and 100% had the right sign. So ωB97M-V missed our pass mark (tenfold, with differences under 50% off and 85% right in sign). No transition metal's rate was checked, nor the slowing at low pressure. These rates aren't in the simulation.", "MoF6": {"fastest_at_400_°C": "MoF6 → MoF5 + F", "log10 of a ceiling on the calculated channels' forward rate per second at 200, 300 and 400 °C": {"ωB97M-V": [-19.4, -12.8, -8.2], "PBE0-D3(BJ)": [-20.0, -13.2, -8.6], "r²SCAN-D4": [-26.0, -18.2, -12.8], "ωB97M(2)": [-21.4, -14.5, -9.6], "CCSD(T)": [-19.9, -13.2, -8.6]}}, "Si2H6": {"fastest_at_400_°C": "Si2H6 → SiH4 + SiH2", "doubts": ["Some of these results are doubtful; see the notes after them."], "log10 of the calculated channels' forward rate per second at 200, 300 and 400 °C": {"ωB97M-V": [-7.6, -3.8, -1.2], "PBE0-D3(BJ)": [-9.8, -5.4, -2.5], "r²SCAN-D4": [-9.9, -5.5, -2.6], "ωB97M(2)": [-8.0, -4.1, -1.5], "CCSD(T)": [-8.0, -4.1, -1.5]}, "notes_on_the_results": {"doubts": ["This molecule is one of the check's. At 327 °C and high pressure, ωB97M-V's rate for single molecules is 25 times too fast."]}}}}, "simulated_growth": {"about": "Simulated every 25 °C. Growth is the metal's atoms a nm² in the last cycle, and counts from 0.15. It's unlimited, as in chemical vapour deposition, if it's over 30 or if a dose of the precursor by itself still deposits over a quarter as much after 200 to 1,900 s of it, on the shared steps, which lack any traps or routes that this cycle's add. That deposit may then still be changing, by tenfold or more. What one reactant deposits otherwise is named at about that share, and etching is a net loss of the metal. Such rates assume an endless supply of gas. Self-limited growth needn't be saturated, since the cycle may clear the residues that stop a reactant by itself. A window is where growth is self-limited, the metal's share of the deposit is within 9 at.% of the film's, the precursor doesn't go on depositing with its residues, and no foreign solid is named. One is named only if it's favoured at the end of every dose (in unlimited growth, of the precursor's), among the elements and the incomplete set of compounds, nearly all binary, that were calculated. The face also has to hold over one atom a nm² of each of its foreign elements, even if only in whole ligands, so a solid may be favoured within a window too. Of several, the one that gains most for each of its atoms is named, though another may be more stable. Where the cycles swing, and no solid passes that test in all of them, one that passes it in over half of them is named. All four functionals put every checked deposition from a halide, a carbonyl or RuO4 too far uphill, by about half of its enthalpy's mean size, so a lack of growth, or etching, may be false even where they agree.", "doubt": "MoF5 leaves as fast as its vapour pressure in the model allows at 50 °C in r²SCAN+rVV10. That rate is an upper bound, and the pressure can be several powers of ten off, so any etching, onset or end of growth there is unsure. At 125 °C in rev-vdW-DF2 the cycles don't settle, but swing, and their mean is given. Such swings need the model's uniform layer, and may not be real. Whether the film grows up to 400 °C in rev-vdW-DF2 is reversed if a metal atom can join or leave the film with one halogen, as at a kink. Near or below the simulated amounts of F*, DFT's layers rebuild the face or react, so their saturation is unsure, and a real face may go on reacting.", "rev-vdW-DF2": {"outcomes": {"50 to 75 °C": "no growth of Mo, with solid MoSi2 favoured", "100 to 125 °C": "etching", "150 °C": "self-limited growth, with solid MoSi2 favoured", "175 °C": "self-limited growth, with solid Mo5Si3 favoured", "200 to 275 °C": "etching", "300 to 400 °C": "self-limited growth", "425 to 650 °C": "etching"}, "°C": [100, 150, 200, 250, 300, 350, 400], "Mo in a cycle": [-0.35, 0.3, -3.1, -2.5, 0.85, 2.1, 3.1], "Mo from the precursor alone": [0, 0, 0, 0, 0, 0, 0], "where_the_layer_swings_from_cycle_to_cycle_so_that_the_last_ones'_mean_is_given": "125 °C", "at_75_°C_where_the_cycles_give_no_growth": {"left_on_each_nm2": {"H*": 4.6, "MoF3*": 4.1, "SiF*": 0.54}}}, "r²SCAN+rVV10": {"outcomes": {"50 °C": "no growth of Mo, with solid Mo3Si favoured", "75 °C": "no growth of Mo, with solid Mo5Si3 favoured", "100 °C": "no growth of Mo, with solid Mo3Si favoured", "125 to 400 °C": "etching", "425 to 575 °C": "self-limited growth", "600 to 650 °C": "etching"}, "°C": [100, 150, 200, 250, 300, 350, 400], "Mo in a cycle": [0, -3.2, -3.3, -3.6, -3.0, -2.8, -2.2], "Mo from the precursor alone": [0, 0, 0, 0, 0, 0, 0], "at_100_°C_where_the_cycles_give_no_growth": {"left_on_each_nm2": {"SiF*": 12, "H*": 5.1, "MoF3*": 4.0, "MoF2*": 0.11}}}, "optB88-vdW": {"outcomes": {"50 °C": "no growth of Mo, with solid MoSi2 favoured", "75 to 275 °C": "etching", "300 to 425 °C": "self-limited growth", "450 to 650 °C": "etching"}, "°C": [100, 150, 200, 250, 300, 350, 400], "Mo in a cycle": [-1.4, -3.5, -2.7, -2.2, 1.1, 2.3, 4.6], "Mo from the precursor alone": [0, 0, 0, 0, 0, 0, 0], "at_50_°C_where_the_cycles_give_no_growth": {"left_on_each_nm2": {"MoF3*": 4.1, "H*": 1.5, "SiF*": 1.2}}}, "RPBE": {"outcomes": {"50 to 75 °C": "no growth of Mo, with solid MoSi2 favoured", "100 °C": "no growth of Mo, with solid Mo5Si3 favoured", "125 °C": "no growth of Mo, with solid MoSi2 favoured", "150 to 175 °C": "self-limited growth, with solid MoSi2 favoured", "200 °C": "self-limited growth, with solid Mo3Si favoured", "225 °C": "self-limited growth", "250 to 650 °C": "etching"}, "°C": [100, 150, 200, 250, 300, 350, 400], "Mo in a cycle": [0, 1.5, 4.1, -130, -120, -190, -410], "Mo from the precursor alone": [0, 0, -220, -160, -130, -200, -420], "at_125_°C_where_the_cycles_give_no_growth": {"left_on_each_nm2": {"SiF*": 9.3, "MoF3*": 4.6, "Si*": 1.4, "Mo*": 0.25}, "most_limiting_step": "MoF2* → MoF* + F*, in the dose and purge of Si2H6. Its barrier on the bare face is 0.21 eV. Made ten times faster both ways, it raises the growth a few cycles later from 0.007 to 1.1, the most of 13 tried that pile up no residue. Over the last 20 of 200 more cycles the mean growth is 1.1 with that haste, and 0.007 without."}}, "rev-vdW-DF2, if every adsorbate crowds every other": {"50 to 100 °C": "no growth of Mo", "125 to 150 °C": "self-limited growth", "175 °C": "no growth of Mo", "200 to 400 °C": "no growth of Mo, with solid MoF3 favoured", "425 to 650 °C": "etching"}, "rev-vdW-DF2, if a metal atom can join or leave the film with one halogen, as at a kink": {"50 °C": "no growth of Mo", "75 to 650 °C": "etching"}}, "one_simulated_cycle": {"about": "Cycle 3 of rev-vdW-DF2's simulation at 350 °C, on each nm². Only the largest amounts are given.", "doses": [{"dose": "MoF6", "gases_given_off_less_taken_up": {"MoF6(g)": -56, "MoF5(g)": 54, "SiF2(g)": 10, "SiF4(g)": 6.8, "MoF4(g)": 0.021}, "left_after_its_purge": {"F*": 20, "Mo*": 0.72}}, {"dose": "Si2H6", "gases_given_off_less_taken_up": {"H2(g)": 36, "Si2H6(g)": -12, "SiF2(g)": 5.2, "SiHF3(g)": 2.3, "HF(g)": 0.22, "SiF4(g)": 0.072}, "left_after_its_purge": {"Si*": 17, "F*": 1.4, "Mo*": 0.72, "MoF*": 0.59}}]}, "simulated_window_up_to_400_°C": {"rev-vdW-DF2": "300 to 400 °C", "r²SCAN+rVV10": "none", "optB88-vdW": "300 to 400 °C", "RPBE": "225 °C", "agreement": "The functionals disagree on whether there is one.", "rev-vdW-DF2, if every adsorbate crowds every other": "125 to 150 °C", "rev-vdW-DF2, if the steps whose tops weren't found have no barrier": "300 to 400 °C", "rev-vdW-DF2, if a metal atom can join or leave the film with one halogen, as at a kink": "none", "caveat": "Within rev-vdW-DF2's window, a long dose of the precursor by itself favours solid MoF3. It might go on decomposing on that solid, which the model can't show, so a real window may end far lower.", "solids_within_a_cycle": "At 350 °C rev-vdW-DF2 favours solid MoF3 after MoF6, by 0.35 eV an atom; and MoSi2 after Si2H6, by 0.61 eV an atom. The model keeps such atoms on top, for another dose to remove, so a real film may be less pure, or that solid.", "self-limited growth, without the window's other conditions": {"rev-vdW-DF2": "150 to 175 and 300 to 400 °C", "r²SCAN+rVV10": "none", "optB88-vdW": "300 to 400 °C", "RPBE": "150 to 225 °C"}}}